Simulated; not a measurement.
{"material": "amorphous Ge₂₂Te₄₆Se₃₂", "nominal_atomic_percent": {"Ge": 22.0, "Se": 32.0, "Te": 46.0}, "how_its_cells_were_made": "A learned potential (a NEP) cooled 6 melts of about 100 atoms (starting temperature 1200 K) at 0.7 K/ps, under 0.3 GPa, and another, PET-MAD, annealed them. VASP, in r²SCAN+rVV10 without spin, then relaxed each glass's atoms and volume at 0 K. The melts were cooled under a load, which was chosen to bring six trial glasses near their measured densities. So fast a quench leaves more disorder than a real glass has, and the composition may really crystallise or unmix.", "cell": "Number 2 of 6. One cell's values scatter about the glass's.", "atoms_in_the_cell": {"Ge": 22, "Se": 32, "Te": 46}, "structure": {"method": "A learned potential's quench, last relaxed in r²SCAN+rVV10 by our DFT code.", "cubic_cell_side_angstrom": 14.883, "positions_angstrom": {"Ge": [[14.51, 14.38, 4.48], [9.52, 7.12, 1.74], [3.07, 14.57, 8.04], [11.3, 8.52, 5.23], [1.76, 11.86, 6.13], [0.27, 2.38, 13.84], [10.99, 14.18, 3.84], [12.77, 0.51, 12.94], [2.98, 12.31, 10.74], [4.17, 9.81, 8.14], [0.08, 9.38, 11.42], [4.54, 0.77, 11.18], [12.86, 8.98, 8.48], [10.21, 14.7, 7.65], [9.85, 13.76, 13.81], [12.55, 8.98, 1.83], [3.96, 6.09, 7.34], [3.1, 3.22, 8.46], [0.62, 14.37, 0.78], [2.75, 12.73, 2.8], [7.46, 4.14, 0.35], [13.72, 6.02, 10.47]], "Se": [[4.96, 11.54, 9.6], [11.07, 9.9, 7.2], [1.69, 10.92, 3.97], [1.73, 14.84, 3.47], [0.86, 7.33, 10.44], [14.48, 1.5, 11.67], [1.51, 6.03, 4.05], [1.95, 10.67, 12.18], [11.61, 12.27, 14.6], [3.77, 13.1, 6.32], [11.09, 5.32, 1.68], [11.84, 7.44, 10.01], [12.41, 10.13, 3.91], [8.58, 13.7, 9.12], [5.2, 4.02, 7.64], [14.67, 13.13, 6.53], [7.98, 12.54, 13.19], [3.94, 13.68, 12.41], [1.46, 13.6, 9.5], [10.64, 0.15, 11.95], [1.81, 5.09, 7.81], [14.13, 8.51, 13.52], [8.13, 3.46, 2.57], [2.13, 1.21, 14.62], [1.8, 10.13, 7.81], [5.18, 0.32, 8.93], [13.08, 13.39, 2.9], [10.74, 13.08, 6.0], [10.49, 9.0, 0.67], [2.29, 12.47, 0.54], [13.61, 10.71, 9.95], [2.1, 1.59, 7.05]], "Te": [[6.25, 13.24, 0.61], [11.5, 2.89, 9.43], [5.41, 9.82, 5.85], [5.23, 13.22, 3.25], [7.23, 6.78, 0.45], [7.91, 2.3, 9.97], [10.06, 11.89, 10.17], [13.89, 4.12, 8.65], [13.7, 13.0, 13.31], [9.04, 2.1, 7.01], [12.43, 6.21, 6.0], [8.87, 13.4, 2.42], [10.13, 5.95, 7.72], [9.62, 5.58, 12.07], [7.11, 0.83, 5.37], [5.14, 3.2, 14.57], [8.85, 7.76, 4.35], [13.27, 6.5, 2.34], [13.03, 5.17, 12.83], [7.6, 5.03, 10.17], [4.35, 7.02, 13.5], [12.96, 1.81, 0.3], [9.43, 5.0, 5.21], [5.98, 2.96, 3.96], [13.76, 1.93, 5.18], [8.18, 10.7, 3.67], [9.46, 3.38, 13.69], [2.89, 2.8, 11.03], [4.57, 7.59, 9.42], [11.31, 1.9, 3.9], [3.7, 7.1, 4.91], [9.41, 0.72, 0.7], [7.77, 8.7, 12.0], [2.78, 8.47, 0.35], [6.7, 1.44, 12.48], [4.38, 4.95, 1.89], [5.04, 9.35, 12.06], [14.56, 7.9, 6.81], [4.71, 9.47, 2.07], [7.71, 11.42, 6.28], [0.7, 4.93, 13.78], [12.46, 0.36, 8.82], [6.58, 10.48, 0.32], [8.65, 9.59, 9.58], [14.55, 10.14, 0.61], [2.16, 3.75, 3.07]]}}, "density": {"method": "The volume that VASP's r²SCAN+rVV10 gave after the learned potential's quench.", "known_error": "It was about 4% under the measured density in 32 chalcogenide glasses and films.", "g_per_cm3": 5.03}, "thermal_conductivity": {"method": "Calculated by the harmonic theory of Allen and Feldman, in r²SCAN+rVV10 without spin, by our plane-wave PAW DFT code. That relaxed the cell's atoms again at its volume, to 0.003 eV/Å, and found its force constants by perturbation theory, at 300 eV and Γ. They were interpolated to 4×4×4 wavevectors, with the long-ranged forces of the Born charges. A mode's diffusivity sums its couplings to the others by the heat flux, and we gave that sum's delta function a Gaussian's standard deviation of 0.31 meV, which is four spacings of the lower half of the modes. The modes have Bose–Einstein statistics, and the structure is frozen at every temperature. Anharmonicity, the long free paths of sound waves, any electrons' heat and a film's interfaces are left out.", "known_error": "It usually reads low, and it failed its check on changes. For about 35 chalcogenide glasses and films at room temperature, it gave a median of about 0.75 of the measured value, and 0.6 to 1.15 for eight in ten. Most bulk selenides read about 0.7, as did Ge₂Sb₂Te₅, the best-measured film, while one laboratory's films and two Te-rich glasses mostly read high. It followed the changes among bulk Ge–Ga–Se glasses, but among like tellurides it did worse than assuming none. Other temperatures are unchecked, and many such glasses soften or crystallise below 600 K.", "at_300_k_w_per_m_k": 0.13, "along_x_y_and_z_at_300_k_w_per_m_k": [0.109, 0.14, 0.14], "by_temperature_w_per_m_k": {"100 K": 0.121, "150 K": 0.126, "200 K": 0.128, "250 K": 0.129, "300 K": 0.13, "400 K": 0.13, "500 K": 0.131, "600 K": 0.131}}, "dielectric_response": {"method": "Perturbation theory in r²SCAN+rVV10 by our DFT code, on one shifted k-point, with the ions' part from the harmonic modes at Γ. One soft mode can dominate that part in a cell.", "known_error": "These weren't checked against measurements, and defect levels in a quenched cell's gap can inflate them. In 99 chalcogenide cells the electronic constant was a median 6% above that of a method in VASP, and the static one 9%. In this cell, the program warned that the k-points may be too few for this response.", "electronic_dielectric_constant": 12.7, "static_dielectric_constant": 22.7, "mean_born_charges_e": {"Ge": 2.41, "Se": -1.57, "Te": -0.07}}, "run_times": ["r²SCAN+rVV10 relaxation, perturbation theory with a field and Allen–Feldman sums in our DFT code (100 atoms): 2,926 s on 16 vCPUs (AMD EPYC)."]}